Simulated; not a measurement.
{"formula": "C4H5AgN2", "space_group": "P2_1/c", "property": "point defect", "of": {"defect": "H vacancy", "site": ["H", "4e", 0.1595, 0.4795, 0.1054]}, "method": {"name": "HSE06 supercell at one k-point, with the atoms held where r²SCAN+rVV10 left them after a search in PBEsol, and corrected for its size", "program": "VASP 6.6.1, with our DFT code for the band gap and the permittivities, and pydefect 0.10.1 for the correction"}, "notes": ["Only the nearest neighbours are listed, so longer bonds may be left out.", "The remaining notes are on the crystal's structure and ground state.", "The gap in r²SCAN+rVV10 is typically 20 to 30% too narrow, by our tests."], "caution": "Some of these results are doubtful; see the notes after them.", "structure": {"cell": {"a": 7.372, "b": 5.81, "c": 12.807, "beta": 121.6}, "sites": [["Ag", "2a", 0, 0, 0], ["Ag", "2b", 0.5, 0, 0], ["C", "4e", 0.1565, 0.0655, 0.2717], ["C", "4e", 0.2646, 0.5464, 0.8818], ["C", "4e", 0.2666, 0.7368, 0.2443], ["C", "4e", 0.308, 0.5442, 0.1842], ["N", "4e", 0.1581, 0.5724, 0.685], ["N", "4e", 0.3353, 0.746, 0.3643], ["H", "4e", 0.0805, 0.2317, 0.2492], ["H", "4e", 0.1595, 0.4795, 0.1054], ["H", "4e", 0.2975, 0.4918, 0.9704], ["H", "4e", 0.3848, 0.0973, 0.7482], ["H", "4e", 0.4125, 0.598, 0.1517]], "relaxed_in": "r²SCAN+rVV10", "starting_structure": "a measured one from the Crystallography Open Database"}, "values": {"host_band_gap_eV": 4.58, "stable_charges": [1, 0, -1], "transition_levels": [{"charges": "+1/0", "above_valence_band_eV": 0.54, "below_conduction_band_eV": 4.04}, {"charges": "0/-1", "above_valence_band_eV": 3.29, "below_conduction_band_eV": 1.29}]}, "ground_state": {"method": "r²SCAN+rVV10", "program": "our DFT code", "energy_above_hull_meV_per_atom": 194, "magnetic_order": "none"}, "notes_on_the_results": {"notes": ["Charges from +3 to −1 were calculated, in a supercell of 96 atoms whose images lie 9.4 Å apart. There, at one mean-value k-point, away from Γ, VASP relaxed ten defect structures with PBEsol, and then, with r²SCAN+rVV10, the best at each charge that the defect held. A relaxation stops, often at its first step in the second functional, once it is predicted to gain under 4 meV more in the first or 8 meV in the second, and that gain is counted. One that runs out of steps may have up to 50 meV left. The size correction (after Kumagai and Oba) uses a static permittivity taken as 3.3 to 3.9 by axis. In our DFT code's perturbation theory with r²SCAN a polar vibration is too near zero in frequency to fix the permittivity, and that vibration is taken as real and very soft. Of three sites it is on the one that is lowest at a charge of +1, by 0.00 and 2.11 eV in PBEsol. Its other charges were started only there, and on another site its levels may differ. Of the five sites that H has, only three were calculated.", "VASP then ran HSE06 on three of the defect's structures and on the perfect cell, with the atoms held. Those are the states that were stable in r²SCAN or might become so, and the hybrid hasn't tested any other charge. The valence-band top is the perfect cell's highest level, moved by r²SCAN's step from its k-point to the true top, and the gap of 4.6 eV is HSE06's by our DFT code.", "As the Fermi level rises through the gap, the defect's charge goes from +1 to 0, then −1. (+1/0) lies 0.54 eV above the valence-band top and 4.04 eV below the conduction-band bottom. (0/−1) lies 3.29 eV above the valence-band top and 1.29 eV below the conduction-band bottom.", "Counting from the valence-band top, the study from r²SCAN+rVV10's energies, in the same gap, has (+1/0) at 0.52 eV; (0/−1) at 3.27 eV.", "At a charge of +1, its nearest C (at first 1.10 Å away) moves about 0.25 Å outwards. At a charge of 0, with one unpaired electron and 45% of the atoms' spin on one C, one H atom nearby moves 1.0 Å, to lie between two empty sites, and then has 1 C at 1.08 Å. At a charge of −1, its nearest C (at first 1.10 Å away) moves about 0.1 Å inwards.", "HSE06 often makes so wide a gap too narrow, by a few tenths of an eV or, in the widest, by over 2 eV, so levels may lie further from one edge or both than is given, and one just inside the true gap may be missed.", "The remaining notes are on the crystal's structure and ground state.", "Its volume ends 7% smaller than in the measured structure from which it began. The calculation leaves out thermal and zero-point expansion."], "on_the_method": {"known_error": "This sort of defect wasn't checked systematically, but donors' levels deeper than 0.1 eV were 0.3 eV from measured ones on average, and anion vacancies' 0.5 eV."}}, "run_times": {"this_property": ["Our DFT code, r²SCAN single point (48 atoms, 18 k-points): 17 s on 4 vCPUs (AMD EPYC).", "Our DFT code, r²SCAN single point (48 atoms, 90 k-points): 19 s on 16 vCPUs (AMD EPYC).", "Our DFT code, r²SCAN single point with band energies, 2 runs (48 atoms, 18 k-points): 11 s (bands at 26 k-points) and 19 s (bands at 73 k-points) on 16 vCPUs (AMD EPYC).", "Our DFT code, HSE06 single point with band energies (48 atoms, 18 k-points, bands at 3 k-points): 2.9 min on 16 vCPUs (AMD EPYC).", "Our DFT code, r²SCAN single point with band energies (48 atoms, 48 k-points, bands at 4 k-points): 10 s on 16 vCPUs (AMD EPYC).", "Our DFT code, r²SCAN DFPT Γ-point phonons, permittivity and Born charges with their ground state (48 atoms, 18 k-points, further k-points of its own for the field's response): 92 s on 16 vCPUs (AMD EPYC).", "pydefect, finite-size charge corrections, 13 runs: 2 to 3 s each on 4 vCPUs (AMD EPYC), summing to 36 s.", "Its runs, timed or not, include those on the perfect crystal, and the semilocal search for the defect's structures."]}}